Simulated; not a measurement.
{"property": "core-level binding energies and their shifts (XPS)", "surface": "α-cristobalite SiO₂(101) with 4.9 single silanols per nm²", "species": "What this step leaves on the surface.", "step": "First ligand exchange, on α-cristobalite SiO₂(101) with 4.9 single silanols per nm²: GaMe₃ binds at O–H and loses Me as CH₄", "equation": "O–H* + GaMe₃ → O–GaMe₂* + CH₄", "notation": "A star marks what is bound to the surface. Me is methyl.", "molecules": ["GaMe₃, trimethylgallium (TMGa)", "CH₄, methane"], "structure_from": "r²SCAN+rVV10 in our DFT code relaxed it, after a search with a learned potential. In that functional the step's energy is -1.80 eV, where a negative one is downhill. That doesn't show that the step occurs, and the product may have lower forms.", "series": ["Core levels after a step on several surfaces: GaMe₃ binds at X–H and loses Me as CH₄, changing the surface", "Core levels after a step on α-cristobalite SiO₂(101) with 4.9 single silanols per nm²: MMe₃ binds at O–H and loses Me as CH₄, changing the central atom M", "Core levels after a step on α-cristobalite SiO₂(101) with 4.9 single silanols per nm²: GaL₃ binds at O–H and loses L as HL, changing the ligand L", "Core levels after a step on α-cristobalite SiO₂(101) with 4.9 single silanols per nm²: a precursor of Ga binds at O–H and loses Me as CH₄, changing the rest of the precursor", "Core levels after a step on α-cristobalite SiO₂(101) with 4.9 single silanols per nm²: GaMe₃ loses one Me after another, the first as it arrives from the gas, changing the number of ligands already lost"], "slab": "The slab was cut from the bulk crystal, with two sheets of tetrahedra. Its lowest layers are held at the bulk's places, and their cut bonds are capped with H. Its top was annealed with the learned potential PET-MAD-S 1.6, and r²SCAN+rVV10 then chose among several forms. Here its cell has 64 O, 32 Si, 21 H, Ga and 2 C in all, on 1.63 nm², which makes 0.61 of the added species per nm².", "definition": "A binding energy is the energy that takes one electron out of that atom's core shell, with the other electrons relaxed and the nuclei held, as in the main line of an X-ray photoelectron spectrum (XPS). It counts from the clean face's vacuum level, with the substrate's own lines held where they are on the clean face, as spectra are aligned in practice. A measured spectrum counts from the sample's Fermi level, and so lies several eV lower, so it's the distances between the lines here, the substrate's included, that compare with one. A shift is this line less the other, so that a positive one is a higher binding energy. Its initial-state part is the change in the depth of the shell's Kohn–Sham level without a hole, and its final-state part is the rest, which is negative where the hole is better screened. Satellites, multiplets and vibrations are left out.", "method": "Plane-wave PAW DFT in VASP 6.6.1, in r²SCAN, HSE06 and PBEsol, all on that one structure, with a cutoff of 450 eV, real-space projectors, Gaussian smearing of 0.05 eV, the Γ point, and the Coulomb kernel cut off across the vacuum. The PAW files are O, Si_GW, H, Ga_d and C. Each energy is the difference of two self-consistent total energies, with and without the hole (ΔSCF). The hole is spherical and has no spin, and the rest of the core is frozen. The runs have no spin. The electron leaves the slab. Our own classical correction turns the thin slab, with a hole in every cell, into a thick solid with one hole. It treats the hole as a charge in a layered dielectric (after Komsa and Pasquarello, Phys. Rev. Lett. 110, 095505, 2013), whose permittivity is the slab's own answer to a field in r²SCAN. With a hole the bands' fillings are held, with few or no empty bands, so VASP's warnings of too few bands and of their order are expected. The energy is minimised until a step gains under 3 meV, or for at most 16 steps (twice, if those still gain over 30), in PBEsol from the ground state's orbitals, and then in each other functional from the last one's. That aims at the state which grows out of the ground state, though where the hole pulls an empty level down, electrons can drift into it. Charges are Bader's, from critic2, and count the hole's own. They're only a rough guide to a shift, since a hole makes its atom's basin swell, and the border between two atoms of one element moves easily. So a species' gain of Bader electrons overstates what the hole draws from the slab, most of all where its atom is bonded to the surface. A bond here is a distance within about 0.4 Å of the sum of two covalent radii.", "scale": "The calculation gives only differences, so each functional is made to match one measured line of each element, which no shift depends on: Ga 2p3/2 at 1116.4 eV from the Fermi level in gallium (as given by the X-Ray Data Booklet), with HSE06 made to match r²SCAN on GaMe3 gas instead; C 1s at 290.84 eV in CH4 gas (as given by Wang and Chong, 2025); O 1s at 539.9 eV in H2O gas (as given by Ozaki et al., 2016); Si 2p3/2 at 107.1 eV in SiH4 gas (our estimate from the 107.3 eV that Ozaki et al., 2016 give for Si 2p, which we take for the doublet's centre). ", "known_errors": "Our lab check was on OH, water and small molecules on oxides, half of them on TiO₂. r²SCAN missed 14 measured shifts between two lines of one element in one sample by 0.30 eV on average, or 11% of their mean size (HSE06 by 0.31 eV and PBEsol by 0.29 eV), and by 1.1 at most, and had the right sign in 14 of the 14 of 0.2 eV or more. It missed 4 distances between lines of unlike elements by 0.34 eV on average, or 0.16% (HSE06 by 0.26 eV and PBEsol by 0.53 eV), and by 0.5 at most. That met our own marks. It had no case like this one, with such a species on this sort of substrate, so these values' errors may be larger. The scale of Ga is set in a metallic crystal, and carries over to other materials less well. On such scales r²SCAN's binding energies of gases were off from measurements by -0.1 to +0.1 eV for Sn, -1.2 to -0.3 eV for Ti, -1.1 to -0.3 eV for Cr, +0.3 to +0.4 eV for Fe and +0.2 to +0.9 eV for Co (at most 0.3%), and no other element was tested. A distance between such a line and another element's has that error too, and shifts between like compounds should be surer. On the molecules by which we chose the PAW files, r²SCAN's shifts differed on average from those of all-electron PySCF, whose whole core relaxes, by 0.04 eV for Ga (2%; 4 molecules; 0.29 eV in the final-state part alone), 0.05 eV for C (1%; 10 molecules; 0.03 eV in the final-state part alone), 0.03 eV for O (2%; 8 molecules; 0.05 eV in the final-state part alone) and 0.18 eV for Si (7%; 6 molecules; 0.11 eV in the final-state part alone). In tests on a few insulators and semiconductors, a line moved by 0.03 eV on average and 0.16 at most with the holes twice as far apart, at the same coverage (21 holes, in PBEsol); by 0.03 eV on average and 0.10 at most with a thicker slab (9 holes, in PBEsol); by 0.01 eV on average and 0.08 at most with a finer k-mesh (15 holes, in PBEsol); by 0.03 eV on average and 0.13 at most with a cutoff of 600 eV and exact projectors (9 holes, in r²SCAN). Between our thin slabs of one compound, the distance of the substrate's own lines from each other varies by up to about 0.4 eV (0.7 in SrTiO₃). No shift of a surface species from a free molecule was checked against measurements, and such a one also has the error of the face's vacuum level. The lines are for this coverage, and include the field of the species in the other cells. In three PBEsol tests outside metals, a quarter of the coverage moved a line by 0.14 to 0.37 eV, or 14 to 27% of the species' change to the vacuum level. A line also depends on its structure: bonds 0.02 Å shorter moved one molecule's Hf 4f by 0.22 eV.", "substrate": {"about": "Its own lines are of a hole on one atom near the clean slab's middle, which is only 4 Å under its outermost atoms, moved by their initial-state shifts to the mean of that element's atoms there.", "binding_energy_eV": {"Si 2p3/2": {"r²SCAN": 108.64, "HSE06": 108.69, "PBEsol": 108.4}, "O 1s": {"r²SCAN": 537.97, "HSE06": 537.95, "PBEsol": 537.94}}, "electronic_permittivity_in_the_slab's_middle_in_r²SCAN": 2.2, "change_of_the_vacuum_level_from_the_clean_face's_in_r²SCAN_eV": -0.13}, "lines": [{"line": "Ga 2p3/2", "atom": "Ga1", "which_is": "Ga in C2H6Ga, bonded to 2 C, and to 2 O of the surface", "atoms_like_it_with_itself": 1, "bond_lengths_ang": {"C": [1.94, 1.95], "surface O": [1.87, 2.23]}, "height_over_the_clean_face's_outermost_heavy_atom_ang": 1.0, "binding_energy_eV": {"r²SCAN": 1122.96, "HSE06": 1123.0, "PBEsol": 1122.81}, "shifts": [{"from": "free GaMe3's Ga bonded to 3 C", "eV": {"r²SCAN": -0.2, "HSE06": -0.16, "PBEsol": -0.27}, "initial-state_part_in_r²SCAN_eV": 0.31, "final-state_part_in_r²SCAN_eV": -0.51}], "in_r²SCAN": {"bader_charge_without_and_with_the_hole_e": [1.48, 1.8], "species'_gain_of_bader_electrons_with_the_hole": 0.21, "correction_for_the_hole's_images_already_included_eV": 2.17}}, {"line": "C 1s", "atom": "C2", "which_is": "C in C2H6Ga, bonded to 3 H and Ga", "atoms_like_it_with_itself": 2, "bond_lengths_ang": {"H": [1.09, 1.09, 1.09], "Ga": [1.94]}, "height_over_the_clean_face's_outermost_heavy_atom_ang": 1.7, "binding_energy_eV": {"r²SCAN": 289.25, "HSE06": 289.27, "PBEsol": 289.31}, "shifts": [{"from": "free GaMe3's C bonded to 3 H and Ga", "eV": {"r²SCAN": -0.32, "HSE06": -0.32, "PBEsol": -0.36}, "initial-state_part_in_r²SCAN_eV": 0.33, "final-state_part_in_r²SCAN_eV": -0.65}], "in_r²SCAN": {"bader_charge_without_and_with_the_hole_e": [-0.46, -1.2], "species'_gain_of_bader_electrons_with_the_hole": 0.11, "range_of_the_like_atoms'_initial-state_shifts_from_this_one_eV": [0.0, 0.09], "correction_for_the_hole's_images_already_included_eV": 2.22}}, {"line": "O 1s", "atom": "O3", "which_is": "surface O bonded to H and Si, and to Ga of the species", "atoms_like_it_with_itself": 1, "bond_lengths_ang": {"H": [0.97], "Si": [1.66], "species Ga": [2.23]}, "hydrogen_bonds": ["donated to O, 2.25 Å from the H"], "height_over_the_clean_face's_outermost_heavy_atom_ang": -0.1, "binding_energy_eV": {"r²SCAN": 539.15, "HSE06": 539.16, "PBEsol": 539.06}, "shifts": [{"from": "the substrate's own line", "eV": {"r²SCAN": 1.18, "HSE06": 1.2, "PBEsol": 1.11}, "initial-state_part_in_r²SCAN_eV": 1.02, "final-state_part_in_r²SCAN_eV": 0.16}], "in_r²SCAN": {"bader_charge_without_and_with_the_hole_e": [-1.48, null], "correction_for_the_hole's_images_already_included_eV": 2.04}}, {"line": "O 1s", "atom": "O4", "which_is": "surface O bonded to Si, and to Ga of the species", "atoms_like_it_with_itself": 1, "bond_lengths_ang": {"Si": [1.59], "species Ga": [1.87]}, "height_over_the_clean_face's_outermost_heavy_atom_ang": -0.3, "binding_energy_eV": {"r²SCAN": 536.4, "HSE06": 536.36, "PBEsol": 536.45}, "shifts": [{"from": "the substrate's own line", "eV": {"r²SCAN": -1.58, "HSE06": -1.59, "PBEsol": -1.49}, "initial-state_part_in_r²SCAN_eV": -1.09, "final-state_part_in_r²SCAN_eV": -0.49}], "in_r²SCAN": {"bader_charge_without_and_with_the_hole_e": [-1.51, -0.85], "correction_for_the_hole's_images_already_included_eV": 2.04}}], "agreement_of_the_functionals": {"shifts_whose_sign_they_agree_on": 4, "shifts_whose_sign_they_disagree_on": 0, "their_mean_span": "0.09 eV, or 10% of the shifts' mean size"}, "clean_face's_top_atoms'_binding_energies_in_r²SCAN_eV": ["O bonded to H and Si, 0.3 Å deep: 538.52", "O bonded to 2 Si, 1.3 Å deep: 538.13", "O bonded to 2 Si, 1.9 Å deep: 538.04", "O bonded to 2 Si, 2.9 Å deep: 537.98"], "structure": {"about": "In Å, with z along the outward normal. The atoms with lines are numbered, and the rest of the species and the slab's nearest atoms follow.", "cell_ang": [[12.857, 0.0, 0.0], [-2.052, 12.692, 0.0], [0.0, 0.0, 21.0]], "atoms": ["Ga1 0.00 0.00 0.00", "C2 0.13 -1.82 0.66", "O3 1.93 0.06 -1.11", "O4 -1.25 0.14 -1.39", "C 0.20 1.73 0.87", "H 0.55 2.50 0.17", "H 0.95 1.65 1.66", "H -0.73 2.08 1.32", "H -0.72 -2.03 1.31", "H 0.10 -2.54 -0.16", "H 1.04 -1.99 1.23", "H 2.25 -0.86 -1.10", "Si -1.52 -0.62 -2.76", "Si 2.26 0.90 -2.51", "H -1.49 2.45 -0.94", "O 0.94 1.77 -2.81", "O -1.02 0.36 -3.98", "O 2.50 -0.21 -3.65", "O -0.70 -2.02 -2.88", "O -3.06 -1.06 -3.03", "O 3.53 1.88 -2.36", "O 2.50 -3.07 -1.39", "O -1.85 3.34 -1.07", "Si -0.23 1.76 -3.94", "O 0.66 -4.18 -3.01", "Si -0.81 -3.58 -3.28", "O -1.87 -4.39 -2.35", "H 3.40 -3.15 -1.06", "O 4.67 -1.38 -2.80", "Si 3.53 -1.42 -3.95"]}, "run_times": ["the ground state of a slab in VASP, in PBEsol and then r²SCAN and then HSE06, with its answer to a field (120 atoms): 900 s on 16 vCPUs (AMD EPYC).", "a core hole of a slab in VASP, in PBEsol and then r²SCAN and then HSE06, 4 runs (120 atoms): 907 to 1,481 s each on 16 vCPUs (AMD EPYC)."]}